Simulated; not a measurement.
{"formula": "Sr2NiIn2Sn4", "space_group": "I4/mmm", "property": "plasma frequency and Fermi velocity", "method": {"name": "r²SCAN", "program": "The DFT code and BoltzTraP2 26.3.1", "known_error": "In our tests on 28 metals, its plasma frequencies missed the measured ones by 13% in the median and were mostly too high, most of all in the magnets Fe and FeSn, at 1.7 and 2.6 times the measured."}, "notes": ["The sums over the Fermi surface are at 300 K, without spin–orbit coupling. The plasma frequency is Drude's, unscreened. All electrons are taken to have one mean free path λ, which isn't calculated. Correlations that make electrons heavier are left out."], "caution": "Some of these results are doubtful; see the notes after them.", "structure": {"cell": {"a": 6.987, "c": 9.628}, "sites": [["Sr", "4d", 0, 0.5, 0.25], ["Ni", "2a", 0, 0, 0], ["In", "4e", 0, 0, 0.2742], ["Sn", "8h", 0.2656, 0.2656, 0]], "relaxed_in": "r²SCAN", "starting_structure": "a calculated one from the Alexandria database"}, "values": {"plasma_frequency_eV": 4.64, "rms_fermi_velocity_1e5_m_per_s": 6.77, "resistivity_times_mean_free_path_1e-16_ohm_m2": 16.9, "lowest_plasma_frequency_eV": 3.71, "highest_plasma_frequency_eV": 5.04, "resistivity_times_mean_free_path_along_best_axis_1e-16_ohm_m2": 14.5, "resistivity_times_mean_free_path_along_worst_axis_1e-16_ohm_m2": 25.1}, "ground_state": {"method": "r²SCAN", "program": "dft", "energy_above_hull_meV_per_atom": 113, "magnetic_order": "none"}, "notes_on_the_results": {"notes": ["The plasma frequency is 5.04 eV in the ab plane and 3.71 along c, with a root mean square of 4.64. On their own k-mesh, these sums have 0.47 states per eV and atom at the Fermi level.", "The resistivity times λ is 14.5 × 10⁻¹⁶ Ω m² in the ab plane and 25.1 along c, with a harmonic mean of 16.9.", "A check of the slopes at some points suggests that the interpolation makes the plasma frequency about 3% too low."]}, "run_times": {"this_property": ["r²SCAN single point with band energies (9 atoms, 192 k-points, bands at 40 k-points): 25 s on 4 vCPUs (Intel Xeon).", "r²SCAN single point with band energies, 17 runs (9 atoms, 192 k-points): from 10 s (bands at 102 k-points) to 2.7 min (bands at 2,400 k-points) on 16 vCPUs (Intel Xeon), summing to 18 min.", "BoltzTraP2, band interpolation and Boltzmann transport, 5 runs (9 atoms, 4 bands): from 5 s (40 irreducible k-points) to 17 s (1,470 irreducible k-points) on 4 vCPUs, summing to 44 s.", "BoltzTraP2, band interpolation and Boltzmann transport, 2 runs (9 atoms, 4 bands): 78 s (4,200 irreducible k-points) and 12 min (11,999 irreducible k-points) on 32 vCPUs (Intel Xeon).", "Together these used 12 vCPU-hours."]}}